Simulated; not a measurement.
{"formula": "Au4GaGe", "space_group": "P4/mmm", "property": "electric field gradients and quadrupole couplings", "method": {"name": "r²SCAN", "program": "dft", "known_error": "These runs use's own PAW data, which differ from the ground state's."}, "notes": ["The gradients are for atoms at rest. Vzz is the tensor's principal value of largest size. A coupling is the size of eQVzz/h, for the isotope's tabulated quadrupole moment Q (Stone, IAEA, INDC(NDS)-0833, 2021).", "Spin–orbit coupling is left out, which can move the gradients at and beside Au. In our tests it moved some heavy elements' by next to nothing, and Bi's in Bi₂Se₃ by over half."], "caution": "Some of these results are doubtful; see the notes after them.", "values": {"sites": {"Au": {"Vzz_1e21_V_per_m2": -1.67, "asymmetry": 0.69, "Vzz_axis": "at right angles to c", "isotope": "197Au", "quadrupole_coupling_size_MHz": 22.1, "highest_NQR_line_MHz": 11.9}, "Ga": {"Vzz_1e21_V_per_m2": -0.25, "asymmetry": 0.0, "isotope": "69Ga", "quadrupole_coupling_size_MHz": 1.02, "highest_NQR_line_MHz": 0.508}, "Ge": {"Vzz_1e21_V_per_m2": 0.4, "asymmetry": 0.0, "isotope": "73Ge", "quadrupole_coupling_size_MHz": 1.9, "highest_NQR_line_MHz": 0.317}}}, "structure": {"cell": {"a": 4.297, "c": 6.186}, "sites": [["Au", "4i", 0, 0.5, 0.2462], ["Ga", "1a", 0, 0, 0], ["Ge", "1d", 0.5, 0.5, 0.5]], "relaxed_in": "r²SCAN", "starting_structure": "a calculated one from the Alexandria database"}, "ground_state": {"method": "r²SCAN", "program": "dft", "energy_above_hull_meV_per_atom": 92, "magnetic_order": "none"}, "notes_on_the_results": {"notes": ["At Au, a coarser mesh of k-points changes the gradient by 7%.", "By Löwdin's projections in the DFT code, Au's d orbitals hold 9.65 electrons, and dxy + dx²−y² − (dxz + dyz)/2 − dz² is 0.00, with z along the axis of Vzz. These counts move charge from anions to cations, so they compare only between sites with like neighbours, and to about 0.03 electron. A positive imbalance makes Vzz more positive, but uneven p orbitals, which aren't counted, often outweigh it.", "The gradient at Au is less sure than the known error says. Those of linear gold(I) were 11 to 38% too small, and those of square-planar gold(III) up to 1.9 mm/s off, most of all where the measured one is near zero.", "At Ga and Ge, a coarser mesh of k-points may change the gradient by up to a quarter, or by 0.04 × 10²¹ V/m² where it is small."]}, "run_times": {"this_property": ["r²SCAN single point with electric field gradients (6 atoms, 3,528 k-points): 63 s on 4 vCPUs (Intel Xeon).", "r²SCAN single point with electric field gradients on a coarser k-mesh as a check (6 atoms, 1,694 k-points): 49 s on 4 vCPUs (Intel Xeon).", "r²SCAN single point (6 atoms, 768 k-points): 20 s on 4 vCPUs (Intel Xeon).", "Together these used 8.8 vCPU-minutes."]}}